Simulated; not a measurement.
{"subject": "Segregation of Mg to the coincidence interface of Ru(0001) with Ta-terminated WC-type TaN(0001)", "series": ["Guests at the coincidence interface of Ru(0001) with Ta-terminated WC-type TaN(0001), in which the guest changes", "Mg at the interfaces of Ru (hcp), in which the other material or the faces that meet changes"], "method": "Plane-wave PAW r²SCAN in our DFT code, at a cutoff of 510 eV, with no spin–orbit coupling, zero-point energy or entropy. The periodic cell has 187 sites and one guest for every 1.01 nm² of the interface, 10.8 Å from its images. Its size is fixed, and its second interface, whose atoms are held, is 13.0 Å away across the Ru. The learned potential PET-MAD proposed forms at the interface from 27 starts. r²SCAN relaxed 8 of those forms, mostly the likeliest to be lowest. The perfect crystal, in a cell of 96 sites, was searched likewise. The starts had the guest both on sites and in holes, and an atom that it replaces goes to the perfect crystal. A guest beside a vacancy wasn't tried, and a large one may lie lower there. Nor was it tried on the sites of the TaN or inside that, where it may lie lower. Relaxations ran to 0.015 eV/Å, looser than the program's default, on 4 k-points with a Gaussian smearing of 0.25 eV. Each energy is a single point on 25 k-points, at a smearing of 0.15 eV, with a search for lower electronic states, extrapolated to no smearing. In those the program solves a few k-points and interpolates to the rest, which isn't its default, and the search's trials take a coarser mesh. The other cells' meshes are about as dense. The other methods are such single points on r²SCAN's lowest structures, scaled to their own volume of Ru: PBEsol (480 eV, lengths × 0.9954) and RPBE (480 eV, lengths × 1.0116). Neighbours are an element's atoms up to 1.25 times as far as its nearest. A segregation energy is a form's energy less that of the guest's lowest form in the perfect crystal, so a negative one means that the interface binds it. Whether the guest would dissolve or precipitate isn't tested.", "known_errors": "In our tests on 6 cases at interfaces, twice the area moved the lowest segregation energy by 0.04 eV on average (8% of the mean size, and at most 0.11 eV), and the change in the work of separation by 0.07 eV on average (8% of the mean size, and at most 0.18 eV). Harder searches on other potentials found a form over 0.05 eV lower, in the bulk or at the interface, in none of 20 random cases, and on the faces in 4 of 20. None of those tests had a compound wire or SiO2. ", "lab_check": "Too few measurements could be compared to pass or fail our segregation energies at interfaces. Against the only one, a loosely measured enthalpy at Al's interface with Al₂O₃, r²SCAN bound the guest too weakly, by 57% of the measured size.", "clean_interface": {"method": "r²SCAN", "surface_cells_of_wire_and_partner": [16, 13], "angle_between_their_shortest_lattice_vectors_deg": 13.9, "wire_strain_percent": 0, "partner_principal_strains_percent": [2.2, 2.2], "wire_thickness_A": 13.0, "partner_thickness_A": 10.9, "wire_atoms_in_a_full_layer": 16, "wire_atoms_added_at_the_interface": 0, "wires_outer_layers": [{"atoms": 16, "spacing_from_the_partners_first_layer_A": 2.29}], "pairs_across_the_interface": {"Ru-N": {"shortest_A": 3.73}, "Ru-Ta": {"shortest_A": 2.5, "within_3.79_A": {"pairs_per_nm2": 53.3, "mean_A": 3.03}}}, "work_of_separation_J_m2": 5.61, "work_of_parting_one_layer_within_the_wire_J_m2": 4.87, "found_by": "learned potentials' searches over translations and the number of the wire's atoms, with the lowest forms relaxed in r²SCAN. The orientation and termination were chosen, and the interface was kept sharp."}, "in_the_perfect_crystal": [{"form": "in place of Ru", "r²SCAN": {"site_without_the_guest": {"neighbours": "12 Ru at a mean 2.67 Å", "Voronoi_volume_A3": 13.5}, "guest_to_neighbours_A": {"Ru": [2.69, 2.69, 2.69, 2.69, 2.69, 2.69, 2.74, 2.74, 2.74, 2.74, 2.74, 2.74]}, "guest_Voronoi_volume_A3": 14.1, "largest_move_of_the_host_A": 0.05, "guest_Bader_charge_e": 1.6}}], "at_the_interface": [{"form": "in place of Ru, 3.3 Å from the plane", "such_places_per_nm2": 2.96, "r²SCAN": {"site_without_the_guest": {"neighbours": "12 Ru at a mean 2.67 Å", "Voronoi_volume_A3": 13.5}, "guest_to_neighbours_A": {"Ru": [2.65, 2.68, 2.71, 2.72, 2.72, 2.72, 2.73, 2.73, 2.74, 2.75, 2.77, 2.79]}, "guest_Voronoi_volume_A3": 14.3, "largest_move_of_the_host_A": 0.16, "guest_Bader_charge_e": 1.6}}, {"form": "in place of Ru, 3.3 Å from the plane", "such_places_per_nm2": 2.96, "r²SCAN": {"site_without_the_guest": {"neighbours": "12 Ru at a mean 2.68 Å", "Voronoi_volume_A3": 13.6}, "guest_to_neighbours_A": {"Ru": [2.64, 2.69, 2.69, 2.73, 2.73, 2.74, 2.74, 2.74, 2.75, 2.77, 2.78, 2.79]}, "guest_Voronoi_volume_A3": 14.4, "largest_move_of_the_host_A": 0.15, "guest_Bader_charge_e": 1.6}}, {"form": "in place of Ru, 3.3 Å from the plane", "such_places_per_nm2": 2.96, "r²SCAN": {"site_without_the_guest": {"neighbours": "12 Ru at a mean 2.67 Å", "Voronoi_volume_A3": 13.4}, "guest_to_neighbours_A": {"Ru": [2.62, 2.7, 2.7, 2.7, 2.71, 2.71, 2.73, 2.73, 2.73, 2.74, 2.77, 2.81]}, "guest_Voronoi_volume_A3": 14.2, "guest_Bader_charge_e": 1.6}}, {"form": "in place of Ru, 3.3 Å from the plane", "such_places_per_nm2": 2.96, "r²SCAN": {"site_without_the_guest": {"neighbours": "12 Ru at a mean 2.67 Å", "Voronoi_volume_A3": 13.4}, "guest_to_neighbours_A": {"Ru": [2.54, 2.65, 2.65, 2.66, 2.71, 2.73, 2.73, 2.74, 2.75, 2.77, 2.8, 2.81]}, "guest_Voronoi_volume_A3": 14.1, "largest_move_of_the_host_A": 0.14, "guest_Bader_charge_e": 1.6}}, {"form": "in place of Ru, 1.1 Å from the plane (the roomiest site)", "such_places_per_nm2": 2.96, "r²SCAN": {"site_without_the_guest": {"neighbours": "3 Ta at a mean 2.90 Å and 9 Ru at a mean 2.70 Å", "Voronoi_volume_A3": 14.5}, "guest_to_neighbours_A": {"Ru": [2.61, 2.66, 2.67, 2.72, 2.76, 2.77, 2.8, 2.8, 2.82], "Ta": [2.73, 2.93, 3.27]}, "guest_Voronoi_volume_A3": 15.2, "largest_move_of_the_host_A": 0.08, "guest_Bader_charge_e": 1.58}}, {"form": "in place of Ru, 1.1 Å from the plane", "such_places_per_nm2": 2.96, "r²SCAN": {"site_without_the_guest": {"neighbours": "9 Ru at a mean 2.68 Å and 3 Ta at a mean 2.88 Å", "Voronoi_volume_A3": 14.3}, "guest_to_neighbours_A": {"Ru": [2.64, 2.66, 2.67, 2.69, 2.71, 2.74, 2.75, 2.79, 2.86], "Ta": [2.83, 2.85, 3.11]}, "guest_Voronoi_volume_A3": 15.0, "largest_move_of_the_host_A": 0.1, "guest_Bader_charge_e": 1.58}}, {"form": "in place of Ru, 3.4 Å from the plane (the tightest site)", "such_places_per_nm2": 0.99, "r²SCAN": {"site_without_the_guest": {"neighbours": "12 Ru at a mean 2.66 Å", "Voronoi_volume_A3": 13.2}, "guest_to_neighbours_A": {"Ru": [2.6, 2.6, 2.6, 2.63, 2.63, 2.63, 2.72, 2.72, 2.72, 2.78, 2.78, 2.78]}, "guest_Voronoi_volume_A3": 13.6, "guest_Bader_charge_e": 1.59}}], "lowest_form": {"second_code": "On the same structures and the relaxations' k-points, VASP's r²SCAN differs from our DFT code's by -0.002 eV, or 0.5% of the value."}, "cohesion": {"method": "The cell is parted between its two materials by 13 Å of vacuum, with a dipole correction, and relaxed. The change in the work of separation is the guest's energy on the faces less that in its lowest form at the interface (Rice and Wang's measure), so a positive one strengthens it and a negative one embrittles it. This is ideal brittle parting, with no plasticity, and it matters only as far as the guest gathers there. r²SCAN relaxed 3 of the potential's forms on the faces. The two materials stay joined at the cell's second interface.", "lab_check": "This sort missed its lab check, of the sign of a guest's effect on adhesion. With the guest in the lowest form that counted on either face, r²SCAN (in some cases r²SCAN+rVV10) had the right sign in 12 of 13 cases where it lowers a measured adhesion, and in 6 of 11 where it raises one (3 of 11 before we found values on oxides' faces unsound, and stopped counting them). With the guest kept on the wire's face those were 9 of 13 and 9 of 11. Most of the measurements are loose, and a bare face can be far more reactive than a real one.", "doubts": ["Some of these results are doubtful; see the notes after them."], "with_the_guest_on_the_face_of_the_wire": {"form": "in place of Ru, 0.5 Å beyond the outermost plane of the face of Ru", "r²SCAN": {"site_without_the_guest": {"neighbours": "9 Ru at a mean 2.66 Å"}, "guest_off_that_site_A": 0.49, "guest_to_neighbours_A": {"Ru": [2.82, 2.83, 2.83, 2.83, 2.83, 2.83, 2.97, 2.98, 2.98]}, "largest_move_of_the_host_A": 0.08, "guest_Bader_charge_e": 1.51, "change_in_work_function_eV": -0.13, "segregation_energy_eV": -1.75}, "change_in_work_of_separation_eV_per_guest": {"r²SCAN": -1.38, "PBEsol": -1.5, "RPBE": -1.24}}, "with_the_guest_on_the_face_of_the_other_material": {"form": "added, 2.3 Å beyond the outermost plane of the face of TaN", "r²SCAN": {"guest_to_neighbours_A": {"Ta": [2.88, 2.88, 2.88]}, "largest_move_of_the_host_A": 0.04, "guest_Bader_charge_e": 1.11, "change_in_work_function_eV": -0.9}}, "notes_on_the_results": {"doubts": ["In r²SCAN, on the faces, the cell without the guest is magnetic, which may be an artefact.", "The clean Ru parts more easily within itself, so this isn't where the joint would break, and its own atoms may also gain by staying on the other face."]}}, "structure": {"about": "The lowest form at the interface, relaxed in r²SCAN, in Å, from the guest outwards. The interface is normal to z.", "cell": [[10.817, 0.0, 0.0], [-5.409, 9.368, 0.0], [-5.409, 3.123, 23.869]], "atoms": "Mg 0.00 0.00 0.00; Ru -1.36 0.70 2.16; Ru 1.36 -2.31 -0.05; Ru 2.71 0.06 -0.08; Ru 1.36 0.83 2.21; Ru 1.31 2.39 -0.09; Ru -2.72 0.01 -0.13; Ru -1.36 -2.36 -0.13; Ru -0.01 -1.54 -2.26; Ru -1.39 2.36 -0.07; Ru 1.33 0.82 -2.26; Ru -1.38 0.82 -2.26; Ru -0.01 -1.68 2.22; Ru -2.70 -1.64 1.90; Ru 2.76 -1.46 2.07; Ru 2.67 -1.51 -2.19; Ru -0.10 3.17 2.05; Ru -0.04 3.14 -2.20; Ru -2.72 -1.54 -2.24; Ru -0.02 0.02 -4.35; Ta 0.09 -0.33 4.36; Ru -3.98 0.82 2.02; Ru 2.58 3.21 2.07; Ru 1.32 -3.93 2.07; Ru 4.04 -2.26 -0.11; Ru 1.32 -3.86 -2.19; Ru -0.03 -4.66 -0.08; Ru 4.08 0.88 2.07; Ru 4.00 2.39 -0.07; Ru -1.43 -3.95 2.02; Ru 4.03 0.83 -2.21; Ru 2.66 3.15 -2.21; Ru -1.39 -3.88 -2.23; Ru -2.76 3.18 2.08; Ru -2.73 3.16 -2.20; Ru -4.07 2.38 -0.08; Ru -4.08 0.82 -2.22; Ta 0.96 2.46 4.35; Ta -2.01 1.79 4.34; Ru 1.34 -2.30 -4.37; Ru 2.68 0.04 -4.38; Ru -1.38 -2.31 -4.39; Ru 1.31 2.38 -4.38; Ru -1.38 2.36 -4.37; Ru -2.74 0.02 -4.39; Ta 2.94 0.30 4.36; Ta -2.87 -1.01 4.33; Ru 2.67 -4.64 -0.07; Ru -5.42 0.08 -0.12; Ta -0.73 -3.22 4.35; Ta 2.11 -2.57 4.34; Ru 3.98 -3.80 2.04; Ru 4.02 -3.86 -2.22; Ru 5.49 -1.45 1.94; Ru 5.38 -1.51 -2.24; N -1.60 0.10 5.82; N 1.33 0.81 5.85; N 0.50 -2.06 5.83; Ru -0.03 -4.64 -4.33; Ru 4.03 -2.31 -4.38; Ru 4.01 2.38 -4.36; Ta -1.11 4.59 4.33; Ru -4.10 2.37 -4.33; N -0.74 2.94 5.82; Ru -5.39 3.16 2.08; Ru -5.44 3.15 -2.19; Ru 0.02 -1.53 -6.49; Ru -1.37 0.78 -6.48; Ru 1.32 0.81 -6.50; Ta -4.99 1.00 4.33; N -2.41 -2.77 5.78; N 3.38 -1.37 5.82; Ta 4.97 -1.92 4.34; Ru 2.68 -4.66 -4.33; Ta -3.56 -4.04 4.33; Ru 5.37 0.04 -4.38; Ru 5.34 -4.66 -0.13; Ru 6.73 -2.31 -0.18; Ta -4.08 3.92 4.35; Ru 2.69 -1.51 -6.47; Ru -0.06 3.12 -6.48; N 2.18 3.67 5.82; N -3.69 2.24 5.80; Ru -2.73 -1.53 -6.52; Ta 0.07 -0.40 7.22; N -4.54 -0.66 5.79; Ru 1.37 -3.86 -6.42; Ru -2.74 3.11 -6.43; Ru -1.37 -3.86 -6.48; Ru 4.01 0.85 -6.50; Ru 2.64 3.16 -6.49; Ta 0.91 2.48 7.22; Ta -2.01 1.76 7.22; Ru -4.11 0.81 -6.48; Ta 2.99 0.32 7.22; Ta -2.84 -1.12 7.21; Ru 6.62 -3.82 1.93; Ta 2.16 -2.57 7.22; Ta -0.75 -3.27 7.22; Ru 6.72 -3.88 -2.25; N -2.83 5.11 5.80; Ru 5.38 -4.66 -4.38; Ru 6.73 -2.31 -4.40; Ru 4.04 -3.89 -6.47; Ru 5.37 -1.53 -6.52; Ta -1.17 4.64 7.21; Ru 0.01 0.00 -8.67; N 5.51 -3.55 5.79; N 1.32 0.80 8.65; Ta -6.97 3.17 4.33; N -1.60 0.08 8.65; Ta -4.93 1.04 7.21; N 0.49 -2.08 8.65; N -6.60 1.51 5.82; Ta 5.07 -1.85 7.21; Ru -5.47 3.18 -6.42; Ru -1.36 -2.29 -8.64; Ru -1.48 2.27 -8.63; Ru 1.45 -2.35 -8.63; Ru 1.28 2.35 -8.67; Ru 2.68 0.07 -8.67; Ru -2.85 0.02 -8.65; Ta -4.08 3.92 7.22; N -0.76 2.96 8.65; N -5.74 4.42 5.80; Ru 8.04 -4.67 -0.12; N 3.41 -1.37 8.65; N -2.42 -2.79 8.65; Ru 0.04 -4.58 -8.49; N -3.68 2.24 8.65; Ru -4.19 2.39 -8.49; N -4.51 -0.64 8.65; Ru 3.99 2.50 -8.63; Ru 4.08 -2.41 -8.65; Ta 0.07 -0.39 10.07; Ru 2.70 -4.76 -8.49; Ru 6.73 -3.88 -6.52; Ru 5.34 0.04 -8.64; Ru 8.08 -4.65 -4.38; Ta 0.91 2.49 10.07; Ta -2.01 1.76 10.08; N -2.83 5.12 8.65; Ta 2.99 0.32 10.07; Ta -2.85 -1.11 10.09; Ta -6.99 3.21 7.22; Ta 2.16 -2.57 10.09; Ta -0.76 -3.27 10.09; N 5.49 -3.53 8.65; N -6.58 1.53 8.65; Ta -1.56 0.06 -10.90; Ta 1.32 0.81 -10.91; Ta 0.41 -2.10 -10.90; Ta -1.17 4.64 10.09; Ru 6.73 -2.32 -8.65; Ru 5.39 -4.69 -8.64; Ta -4.93 1.04 10.09; N -5.75 4.41 8.65; Ta -0.74 3.05 -10.90; Ta 3.41 -1.32 -10.90; N 1.32 0.81 11.45; Ta -4.09 3.93 10.09; N -1.59 0.11 11.48; N 0.50 -2.05 11.48; Ta -3.56 2.21 -10.90; Ta -5.75 -1.85 10.09; Ta 4.29 1.47 -10.90; N -0.74 2.95 11.48; Ta 2.55 -4.12 -10.90; Ta -0.43 -5.03 -10.90; N 3.38 -1.37 11.48; N -2.41 -2.77 11.52; N -3.69 2.25 11.51; N -4.54 -0.64 11.52; Ta 6.36 -0.67 -10.94; Ta -6.99 3.21 10.09; Ta 5.49 -3.46 -10.94; Ru 8.14 -4.56 -8.65; Ta -9.07 5.37 7.21; N -8.65 3.69 8.65; N 0.10 5.82 11.52; N -2.83 5.12 11.51; N -6.61 1.52 11.48; N -5.74 4.42 11.51; Ta 8.35 -2.82 -10.94; Ta 7.52 -5.69 -10.90; Ta -9.07 5.37 10.09; N -8.64 3.68 11.48"}, "run_times": ["relaxations with the learned potential PET-MAD, which propose the guest's sites, 3 runs (96 to 187 atoms): 184 to 244 s each on 16 vCPUs (AMD EPYC).", "r²SCAN relaxation in our DFT code, 4 runs (96 to 97 atoms): 80 to 413 s each on 8 vCPUs (AMD EPYC, Intel Xeon).", "r²SCAN single point, with a search for lower electronic states, in our DFT code, 2 runs (96 atoms): 664 to 727 s each on 8 vCPUs (AMD EPYC).", "PBEsol stresses of the perfect crystal, for its lattice, in our DFT code (2 atoms): 13 s on 16 vCPUs (AMD EPYC).", "PBEsol single point, with a search for lower electronic states, in our DFT code, 2 runs (96 atoms): 578 to 722 s each on 8 vCPUs (AMD EPYC).", "RPBE stresses of the perfect crystal, for its lattice, in our DFT code (2 atoms): 13 s on 16 vCPUs (AMD EPYC).", "RPBE single point, with a search for lower electronic states, in our DFT code, 2 runs (96 atoms): 450 to 588 s each on 8 vCPUs (AMD EPYC).", "r²SCAN relaxation in our DFT code, 10 runs (187 atoms): 446 to 1,754 s each on 16 vCPUs (AMD EPYC, Intel Xeon, Intel Xeon 6975P-C).", "r²SCAN single point, with a search for lower electronic states, in our DFT code (187 atoms): 2,595 s on 16 vCPUs (AMD EPYC).", "r²SCAN single point, with a search for lower electronic states, in our DFT code, 10 runs (187 to 188 atoms): 90 to 155 s each on one H100.", "PBEsol single point, with a search for lower electronic states, in our DFT code, 4 runs (187 to 188 atoms): 45 to 81 s each on one H100.", "PBEsol single point, with a search for lower electronic states, in our DFT code, 2 runs (187 atoms): 41 to 51 s each on one H200.", "RPBE single point, with a search for lower electronic states, in our DFT code, 4 runs (187 to 188 atoms): 48 to 91 s each on one H100.", "RPBE single point, with a search for lower electronic states, in our DFT code, 2 runs (187 atoms): 46 to 58 s each on one H200.", "r²SCAN relaxation in our DFT code (187 atoms): 22 s on one H200.", "r²SCAN relaxation in our DFT code, 4 runs (187 to 188 atoms): 26 to 29 s each on one H100.", "r²SCAN single point, with a search for lower electronic states, in our DFT code (187 atoms): 308 s on one H200."]}